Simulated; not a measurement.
{"property": "binding energies and charge levels of a defect pair", "host": "α-Al₂O₃", "formula": "Al2O3", "space_group": "R-3c", "defect": "Ge on a site of Al next to N on a site of O", "symbol": "Ge_Al–N_O", "method": "The defects' values and the gaps are calculated by DFT, and not measured. The main ones are the hybrid HSE06's, with PBE0's and r²SCAN's beside them where those were obtained. The program is the DFT code, a plane-wave PAW code, at 420 eV, with one mean-value k-point in each supercell. In every functional the cell is held at r²SCAN's lattice, and the host's sites and the distances between them are r²SCAN's. At each charge r²SCAN relaxed many starts in the small cell (sites, bonds made or broken, spins and random moves), and the best of those in the main cell. HSE06 then relaxed the best few at the charges that might be stable, with further starts where a carrier might settle on one atom. PBE0, whose gap is wider, relaxed HSE06's lowest states again. Charged cells have Kumagai and Oba's correction (Phys. Rev. B 89, 195205), by our own code, with the static permittivity. Band edges are the perfect crystal's in the same functional, a hybrid's from a coarse mesh plus r²SCAN's change to a fine one, and they aren't shifted to the measured gap. As a check of the size, r²SCAN's lowest structures were relaxed again in the large cell. There is no spin–orbit coupling, dispersion term or vibrational energy. Each run's spin is collinear and fixed. Open shells with no net spin were tried only on dangling bonds in a covalent crystal, or where some moments had turned over by themselves. Holes on separate anions were mostly tried only with parallel spins, so their net spin is undecided.", "known_error": "Against 60 measured levels of pairs, most of them in Si and none a deep one in an oxide, this method's HSE06 missed by 0.09 eV on average and by at most 0.42, so close levels or spins may be in the wrong order, and 14 of the 60 came out metastable or at or beyond a band's edge. Against 18 measured binding energies HSE06 missed by 0.21 eV on average and by at most 0.74, nearly always binding too strongly. Other functionals' values weren't checked against measurements. Levels in wide-gap oxides and nitrides are probably less sure, since they move with the share of exact exchange. The large cell moved about 95% of r²SCAN's levels and bindings by 0.09 eV or less, though it tends to move a layered host's further. Searching 61 defects again, with three times the random moves, found a lower state in HSE06 for 5 of them, by 0.2 to 0.5 eV, and at 7 of 183 stable charges.", "definitions": "The two parts are nearest neighbours of their kinds of site, and an interstitial lies beside its partner or on an atom beside it. A binding energy is the separate parts' energy less the pair's, so it's positive where they attract. At a fixed charge the parts share it in the cheapest way that their counted states allow, which may leave a hole (h⁺) or an electron (e⁻) to the crystal. At a given Fermi level each has its own stable charge, and electrons come and go at that level. A neutral defect is the lowest of its neutral state and its charged ones with their carriers given to the crystal, at the band's edge or self-trapped. Each charge has the lowest sites, shape and spin that were found for it, so a level may join states on unlike sites. Levels are thermodynamic. Stable charges, structures and unlabelled values are HSE06's. A level at or just beyond an edge is of a localised state, and may lie inside the real gap, above all where HSE06's is too narrow. Another functional's values are for the same charges, from its own valence band, and may lie outside its own gap. They're left out where no such state was obtained in it, or its lowest isn't counted. A state isn't counted if a carrier has over 30% of its weight spread on the far half of the atoms, so shallow, hydrogen-like levels are missing, and such a donor or acceptor shows as charged across the gap. Nor is one in which the host breaks down at an extreme charge, by joining its anions with more holes than the parts bring or by further atoms leaving their sites, though most that have a milder charge's shape do count, as do most pairs with v_O at +2. Such states weren't searched in full. A state's energy is its cell's less the perfect cell's, with its electrons exchanged at the valence band's top and no reservoir for its atoms. Its nearest atoms are in Å from its middle. An atom's moment is the spin in its share of the cell, which can be a neighbour's dangling bond's. A small v is a vacancy.", "notes_with_values_in_HSE06_unless_they_name_another_method": ["Some of these results are doubtful; see the notes after them."], "band_gap_eV": {"HSE06": 8.11, "PBE0": 8.86, "r2SCAN": 7.14}, "binding_energies": {"at_fixed_charge": [{"reaction": "Ge_Al(+1) + N_O(+3) → Ge_Al–N_O(+4)", "binding_eV": {"HSE06": -1.11, "PBE0": -1.11, "r2SCAN": -1.12, "r2SCAN_in_the_large_cell": -1.14}}, {"reaction": "Ge_Al(+1) + N_O(+1) → Ge_Al–N_O(+2)", "binding_eV": {"HSE06": -0.06, "PBE0": -0.06, "r2SCAN": -0.29, "r2SCAN_in_the_large_cell": -0.3}}, {"reaction": "Ge_Al(+1) + N_O(0) → Ge_Al–N_O(+1)", "binding_eV": {"HSE06": 0.4, "PBE0": 0.4, "r2SCAN": 0.43, "r2SCAN_in_the_large_cell": 0.43}}, {"reaction": "Ge_Al(+1) + N_O(-1) → Ge_Al–N_O(0)", "binding_eV": {"HSE06": 1.37, "PBE0": 1.37, "r2SCAN": 1.4, "r2SCAN_in_the_large_cell": 1.4}}, {"reaction": "Ge_Al(-1) + N_O(-1) → Ge_Al–N_O(-2)", "binding_eV": {"HSE06": -0.27, "PBE0": -0.27, "r2SCAN": -0.27, "r2SCAN_in_the_large_cell": -0.27}}], "by_fermi_level_in_HSE06": [{"fermi_level": "the valence band's top", "reaction": "Ge_Al(+1) + N_O(+4) + e⁻ → Ge_Al–N_O(+4)", "binding_eV": {"HSE06": -1.29}}, {"fermi_level": "mid-gap", "reaction": "Ge_Al(+1) + N_O(-1) → Ge_Al–N_O(0)", "binding_eV": {"HSE06": 1.37}}, {"fermi_level": "the conduction band's bottom", "reaction": "Ge_Al(-3) + N_O(-1) → Ge_Al–N_O(-2) + 2 e⁻", "binding_eV": {"HSE06": -0.9}}], "between_neutral_defects_in_HSE06": {"binding_eV": {"HSE06": 4.38}, "with_their_carriers_in_the_crystal": []}, "further_apart_in_r2SCAN": {"charge": 0, "about": "Some pairings beyond nearest neighbours, on the nearest pair's kinds of site, each relaxed once at its spin, with no search. A negative energy means that it's bound more strongly.", "pairings": [{"sites_apart_Å": 3.22, "energy_above_the_nearest_pair_eV": {"r2SCAN": 0.95}}, {"sites_apart_Å": 3.43, "energy_above_the_nearest_pair_eV": {"r2SCAN": 0.99}}, {"sites_apart_Å": 3.56, "energy_above_the_nearest_pair_eV": {"r2SCAN": 1.01}}, {"sites_apart_Å": 3.86, "energy_above_the_nearest_pair_eV": {"r2SCAN": 0.98}}, {"sites_apart_Å": 4.16, "energy_above_the_nearest_pair_eV": {"r2SCAN": 0.96}}, {"sites_apart_Å": 4.33, "energy_above_the_nearest_pair_eV": {"r2SCAN": 1.0}}]}}, "stable_charges_in_HSE06": [4, 2, 1, 0, -2], "charge_transition_levels": [{"transition": "(+4/+2)", "above_valence_band_eV": {"HSE06": 0.51, "PBE0": 0.9, "r2SCAN": -0.4, "r2SCAN_in_the_large_cell": -0.41}, "below_conduction_band_in_HSE06_eV": 7.59}, {"transition": "(+2/+1)", "above_valence_band_eV": {"HSE06": 0.81, "PBE0": 1.19, "r2SCAN": -0.19, "r2SCAN_in_the_large_cell": -0.19}, "below_conduction_band_in_HSE06_eV": 7.29}, {"transition": "(+1/0)", "above_valence_band_eV": {"HSE06": 1.96, "PBE0": 2.35, "r2SCAN": 1.26, "r2SCAN_in_the_large_cell": 1.26}, "below_conduction_band_in_HSE06_eV": 6.14}, {"transition": "(0/-2)", "above_valence_band_eV": {"HSE06": 6.42, "PBE0": 6.8, "r2SCAN": 5.65, "r2SCAN_in_the_large_cell": 5.65}, "below_conduction_band_in_HSE06_eV": 1.68}], "levels_of_metastable_charges_between": [{"transition": "(+4/+3)", "above_valence_band_eV": {"HSE06": 0.53, "PBE0": 0.92, "r2SCAN": -0.53, "r2SCAN_in_the_large_cell": -0.54}, "below_conduction_band_in_HSE06_eV": 7.57}, {"transition": "(+3/+2)", "above_valence_band_eV": {"HSE06": 0.49, "PBE0": 0.87, "r2SCAN": -0.27, "r2SCAN_in_the_large_cell": -0.28}, "below_conduction_band_in_HSE06_eV": 7.62}, {"transition": "(0/-1)", "above_valence_band_eV": {"HSE06": 6.57, "r2SCAN": 5.72}, "below_conduction_band_in_HSE06_eV": 1.54}, {"transition": "(-1/-2)", "above_valence_band_eV": {"HSE06": 6.28, "r2SCAN": 5.58}, "below_conduction_band_in_HSE06_eV": 1.83}], "parts_alone": {"Ge_Al": {"stable_charges_in_HSE06": [1, -1, -3], "charge_transition_levels": [{"transition": "(+1/-1)", "above_valence_band_eV": {"HSE06": 5.6, "PBE0": 5.98, "r2SCAN": 4.81, "r2SCAN_in_the_large_cell": 4.81}, "below_conduction_band_in_HSE06_eV": 2.51}, {"transition": "(-1/-3)", "above_valence_band_eV": {"HSE06": 7.79, "PBE0": 8.18, "r2SCAN": 7.04, "r2SCAN_in_the_large_cell": 7.02}, "below_conduction_band_in_HSE06_eV": 0.31}], "levels_of_metastable_charges_between": [{"transition": "(+1/0)", "above_valence_band_eV": {"HSE06": 5.94, "PBE0": 6.32, "r2SCAN": 5.1, "r2SCAN_in_the_large_cell": 5.09}, "below_conduction_band_in_HSE06_eV": 2.17}, {"transition": "(0/-1)", "above_valence_band_eV": {"HSE06": 5.26, "PBE0": 5.64, "r2SCAN": 4.53, "r2SCAN_in_the_large_cell": 4.52}, "below_conduction_band_in_HSE06_eV": 2.84}, {"transition": "(-1/-2)", "above_valence_band_eV": {"HSE06": 7.81, "PBE0": 8.19, "r2SCAN": 6.99, "r2SCAN_in_the_large_cell": 6.98}, "below_conduction_band_in_HSE06_eV": 0.3}, {"transition": "(-2/-3)", "above_valence_band_eV": {"HSE06": 7.78, "PBE0": 8.16, "r2SCAN": 7.09, "r2SCAN_in_the_large_cell": 7.06}, "below_conduction_band_in_HSE06_eV": 0.33}]}, "N_O": {"stable_charges_in_HSE06": [4, 3, 2, 1, 0, -1], "charge_transition_levels": [{"transition": "(+4/+3)", "above_valence_band_eV": {"HSE06": 0.18, "PBE0": 0.57, "r2SCAN": -0.63, "r2SCAN_in_the_large_cell": -0.61}, "below_conduction_band_in_HSE06_eV": 7.92}, {"transition": "(+3/+2)", "above_valence_band_eV": {"HSE06": 0.97, "PBE0": 1.35, "r2SCAN": -0.07, "r2SCAN_in_the_large_cell": -0.07}, "below_conduction_band_in_HSE06_eV": 7.14}, {"transition": "(+2/+1)", "above_valence_band_eV": {"HSE06": 1.11, "PBE0": 1.5, "r2SCAN": 0.1, "r2SCAN_in_the_large_cell": 0.1}, "below_conduction_band_in_HSE06_eV": 7.0}, {"transition": "(+1/0)", "above_valence_band_eV": {"HSE06": 1.27, "PBE0": 1.65, "r2SCAN": 0.53, "r2SCAN_in_the_large_cell": 0.54}, "below_conduction_band_in_HSE06_eV": 6.84}, {"transition": "(0/-1)", "above_valence_band_eV": {"HSE06": 2.94, "PBE0": 3.32, "r2SCAN": 2.23, "r2SCAN_in_the_large_cell": 2.23}, "below_conduction_band_in_HSE06_eV": 5.17}]}}, "states": [{"method": "HSE06", "charge": 6, "stable_for_fermi_levels_eV": null, "net_spin_μB": 2, "structure": "One N lies 0.94 Å from a 6-fold site of Al, with 2 O at 1.32 to 1.34 Å and 1 Ge at 2.14 Å. One Ge lies between the sites, with 5 O at 1.78 to 1.96 Å and 1 N at 2.14 Å. A 4-fold site of O is empty, 1.51 Å from the N and 1.94 Å from the Ge. Those two atoms are 2.14 Å apart. Of the host's other atoms, these have drawn apart: O–Al from 1.97 to 2.59 Å and Al–O from 1.86 to 2.44 Å. Its largest moments, in μB, are 0.71 on O, 0.61 on N, 0.24 on O, 0.18 on O and 0.12 on O.", "energy_eV": {"HSE06": -3571.544}, "of_which_Kumagai_Oba_correction_eV": 6.083}, {"method": "HSE06", "charge": 5, "stable_for_fermi_levels_eV": null, "net_spin_μB": 1, "structure": "One Ge lies on a 6-fold site of Al, with 5 O at 1.75 to 1.97 Å. One N lies between the sites, with 2 O at 1.35 Å and 1 Al at 2.26 Å. A 4-fold site of O is empty, 2.15 Å from the Ge and 1.33 Å from the N. Those two atoms are 3.38 Å apart. Of the host's other atoms, these have drawn apart: O–Al from 1.97 to 2.77 Å. Its largest moments, in μB, are 0.60 on N, 0.13 on O and 0.13 on O.", "energy_eV": {"HSE06": -3572.627}, "of_which_Kumagai_Oba_correction_eV": 4.411}, {"method": "HSE06", "charge": 4, "stable_for_fermi_levels_eV": [0.0, 0.51], "net_spin_μB": 0, "structure": "One Ge lies on a 6-fold site of Al, with 5 O at 1.75 to 1.98 Å. One N lies between the sites, with 2 O at 1.45 to 1.47 Å and 3 Al at 2.08 to 2.28 Å. A 4-fold site of O is empty, 2.15 Å from the Ge and 1.11 Å from the N. Those two atoms are 3.16 Å apart. Of the host's other atoms, these have drawn apart: O–Al from 1.97 to 2.77 Å.", "energy_eV": {"HSE06": -3572.794}, "of_which_Kumagai_Oba_correction_eV": 2.845, "nearest_atoms": ["Ge 1.23 0.14 1.26", "N -0.88 -0.30 -1.06", "O 0.04 -0.99 -1.95", "O -1.90 0.06 -2.06", "O 2.82 0.08 1.99", "O 0.33 1.57 1.87", "O 0.18 -1.20 1.88", "O 1.77 -1.02 -0.17", "O 1.74 1.40 -0.18", "Al -1.45 -1.36 0.64", "Al -1.33 1.74 -1.10", "Al 1.24 0.37 -1.61", "Al -1.35 -1.31 -3.34", "O -3.08 -1.16 -0.13", "O 0.17 1.61 -2.39"], "next_state_found": {"method": "HSE06", "higher_by_eV": {"HSE06": 0.07}, "net_spin_μB": 0, "structure": "One Ge lies on a 6-fold site of Al, with 5 O at 1.83 to 1.97 Å and 1 N at 2.09 Å. One N lies between the sites, with 2 O at 1.44 to 1.46 Å, 1 Ge at 2.09 Å and 2 Al at 2.09 to 2.29 Å. A 4-fold site of O is empty, 2.03 Å from the Ge and 1.10 Å from the N. Those two atoms are 2.09 Å apart. Of the host's other atoms, these have drawn apart: Al–O from 1.97 to 2.80 Å."}}, {"method": "HSE06", "charge": 3, "stable_for_fermi_levels_eV": null, "net_spin_μB": 1, "structure": "One Ge lies on a 6-fold site of Al, with 5 O at 1.84 to 1.96 Å and 1 N at 1.95 Å. One N lies 0.64 Å from a 4-fold site of O, with 1 O at 1.41 Å, 1 Ge at 1.95 Å and 2 Al at 2.10 to 2.11 Å. Those two atoms are 1.95 Å apart. Of the host's other atoms, these have drawn apart: Al–O from 1.97 to 2.92 Å. Its largest moments, in μB, are 0.70 on N.", "energy_eV": {"HSE06": -3572.259}, "of_which_Kumagai_Oba_correction_eV": 1.663}, {"method": "HSE06", "charge": 2, "stable_for_fermi_levels_eV": [0.51, 0.81], "net_spin_μB": 0, "structure": "One Ge lies on a 6-fold site of Al, with 5 O at 1.85 to 1.99 Å and 1 N at 1.89 Å. One N lies 0.41 Å from a 4-fold site of O, with 1 O at 1.56 Å, 1 Ge at 1.89 Å and 2 Al at 1.99 Å. Those two atoms are 1.89 Å apart. Of the host's other atoms, these have drawn apart: Al–O from 1.97 to 2.93 Å.", "energy_eV": {"HSE06": -3571.771}, "of_which_Kumagai_Oba_correction_eV": 0.783, "nearest_atoms": ["Ge 0.29 0.68 0.58", "N -0.29 -0.68 -0.58", "O 0.67 -0.62 -1.82", "O 1.96 0.75 -0.20", "O -0.65 2.05 -0.25", "O 1.00 1.88 1.90", "O -1.18 0.62 1.84", "O 0.99 -0.64 1.89", "Al -2.18 -0.71 -1.21", "Al 0.13 -2.36 -1.58", "Al 0.34 -2.19 1.08", "O 1.73 -2.19 -0.23", "O -1.44 -2.05 -2.46", "O -1.50 0.57 -2.51"], "next_state_found": {"method": "HSE06", "higher_by_eV": {"HSE06": 0.19}, "net_spin_μB": 0, "structure": "One Ge lies on a 6-fold site of Al, with 5 O at 1.85 to 2.00 Å and 1 N at 1.97 Å. One N lies 0.69 Å from a 4-fold site of O, with 1 O at 1.57 Å, 2 Al at 1.84 to 1.99 Å and 1 Ge at 1.97 Å. Those two atoms are 1.97 Å apart."}}, {"method": "HSE06", "charge": 1, "stable_for_fermi_levels_eV": [0.81, 1.96], "net_spin_μB": 1, "structure": "One Ge lies on a 6-fold site of Al, with 1 N at 1.85 Å and 5 O at 1.85 to 1.99 Å. One N lies on a 4-fold site of O, with 1 Ge at 1.85 Å and 3 Al at 1.92 to 2.10 Å. Those two atoms are 1.85 Å apart. Its largest moments, in μB, are 0.81 on N.", "energy_eV": {"HSE06": -3570.958}, "of_which_Kumagai_Oba_correction_eV": 0.231, "nearest_atoms": ["Ge -0.83 0.03 -0.42", "N 0.83 -0.03 0.42", "O -1.56 1.51 0.42", "O -1.71 -1.36 0.42", "Al 1.60 1.46 1.34", "O -2.25 0.00 -1.71", "O -0.09 1.29 -1.73", "O -0.07 -1.25 -1.74", "Al 1.60 -1.42 -0.87", "Al 1.66 -1.38 1.80"], "next_state_found": {"method": "HSE06", "higher_by_eV": {"HSE06": 0.17}, "net_spin_μB": 1, "structure": "One Ge lies on a 6-fold site of Al, with 5 O at 1.85 to 2.02 Å and 1 N at 1.94 Å. One N lies on a 4-fold site of O, with 3 Al at 1.90 to 2.14 Å and 1 Ge at 1.94 Å. Those two atoms are 1.94 Å apart. Its largest moments, in μB, are 0.80 on N."}}, {"method": "HSE06", "charge": 0, "stable_for_fermi_levels_eV": [1.96, 6.42], "net_spin_μB": 0, "structure": "One Ge lies on a 6-fold site of Al, with 1 N at 1.79 Å and 5 O at 1.87 to 2.03 Å. One N lies on a 4-fold site of O, with 1 Ge at 1.79 Å and 3 Al at 1.85 to 1.93 Å. Those two atoms are 1.79 Å apart.", "energy_eV": {"HSE06": -3568.997}, "of_which_Kumagai_Oba_correction_eV": 0, "nearest_atoms": ["Ge -0.81 0.06 -0.38", "N 0.81 -0.06 0.38", "Al 1.52 1.43 1.22", "O -1.62 1.55 0.38", "O -1.80 -1.33 0.39", "Al 1.53 -1.30 -0.91", "Al 1.50 -1.28 1.71", "O -0.16 1.34 -1.79", "O -0.14 -1.21 -1.80", "O -2.31 0.06 -1.75", "O 3.01 -1.33 0.39", "O 0.78 -2.62 0.40"], "next_state_found": {"method": "HSE06", "higher_by_eV": {"HSE06": 0.14}, "net_spin_μB": 0, "structure": "One N lies on a 4-fold site of O, with 1 Ge at 1.85 Å and 3 Al at 1.86 to 1.94 Å. One Ge lies on a 6-fold site of Al, with 1 N at 1.85 Å and 5 O at 1.87 to 2.01 Å. Those two atoms are 1.85 Å apart."}}, {"method": "HSE06", "charge": -1, "stable_for_fermi_levels_eV": null, "net_spin_μB": 1, "structure": "One Ge lies on a 6-fold site of Al, with 1 N at 1.79 Å and 5 O at 1.98 to 2.38 Å. One N lies on a 4-fold site of O, with 1 Ge at 1.79 Å and 3 Al at 1.84 to 1.93 Å. Those two atoms are 1.79 Å apart. Its largest moments, in μB, are 0.42 on Ge, 0.11 on O, 0.10 on N, 0.10 on O and 0.10 on O.", "energy_eV": {"HSE06": -3562.43}, "of_which_Kumagai_Oba_correction_eV": 0.103}, {"method": "HSE06", "charge": -2, "stable_for_fermi_levels_eV": [6.42, 8.11], "net_spin_μB": 0, "structure": "One Ge lies on a 6-fold site of Al, with 1 N at 1.95 Å and 5 O at 2.04 to 2.38 Å. One N lies on a 4-fold site of O, with 3 Al at 1.83 to 1.92 Å and 1 Ge at 1.95 Å. Those two atoms are 1.95 Å apart.", "energy_eV": {"HSE06": -3556.152}, "of_which_Kumagai_Oba_correction_eV": 0.543, "nearest_atoms": ["Ge -0.33 0.55 0.73", "N 0.33 -0.55 -0.73", "Al -0.41 -2.01 -1.55", "Al 1.99 -0.68 0.05", "Al -0.42 0.69 -1.98", "O 1.58 0.55 1.45", "O -1.51 -0.98 1.44", "O -2.01 0.67 -0.87", "O 0.32 2.10 -0.89", "O -1.35 2.58 1.45"], "next_state_found": {"method": "HSE06", "higher_by_eV": {"HSE06": 0.09}, "net_spin_μB": 0, "structure": "One Ge lies on a 6-fold site of Al, with 1 N at 1.83 Å, 5 O at 2.14 to 2.53 Å and 1 Al at 2.76 Å. One N lies on a 4-fold site of O, with 3 Al at 1.82 to 1.90 Å and 1 Ge at 1.83 Å. Those two atoms are 1.83 Å apart."}}, {"method": "HSE06", "charge": -3, "stable_for_fermi_levels_eV": null, "net_spin_μB": 1, "structure": "One Ge lies 0.90 Å from a 6-fold site of Al, with 1 N at 1.86 Å, 2 O at 2.11 Å and 1 Al at 2.67 Å. One N lies on a 4-fold site of O, with 3 Al at 1.82 to 1.88 Å and 1 Ge at 1.86 Å. Those two atoms are 1.86 Å apart. Its largest moments, in μB, are 0.50 on Ge.", "energy_eV": {"HSE06": -3547.752}, "of_which_Kumagai_Oba_correction_eV": 1.25}, {"method": "HSE06", "charge": -4, "stable_for_fermi_levels_eV": null, "net_spin_μB": 0, "structure": "One N lies on a 4-fold site of O, with 3 Al at 1.83 to 1.90 Å and 1 Ge at 1.87 Å. One Ge lies 0.82 Å from a 6-fold site of Al, with 1 N at 1.87 Å, 2 O at 2.03 to 2.25 Å and 2 Al at 2.40 Å. Those two atoms are 1.87 Å apart. Of the host's other atoms, these have drawn apart: Al–O from 1.97 to 2.64 Å and Al–O from 1.86 to 2.47 Å.", "energy_eV": {"HSE06": -3539.663}, "of_which_Kumagai_Oba_correction_eV": 2.237}], "search": {"charges_tried": [-6, -5, -4, -3, -2, -1, 0, 1, 2, 3, 4, 5, 6], "r2SCAN_relaxations_in_the_small_cell": 696, "r2SCAN_relaxations_in_the_main_cell": 93, "HSE06_relaxations": 43}, "host_crystal": {"lattice": "relaxed in r²SCAN", "primitive_cell_Å": ["-4.7587 0.0000 0.0000", "2.3794 -4.1212 0.0000", "-2.3794 1.3737 4.3315"], "atoms_Å": ["Al -4.7587 0.0000 1.9243", "Al 0.0000 -2.7474 2.4072", "Al -2.3794 -1.3737 0.2415", "Al -2.3794 -1.3737 4.0901", "O -3.3008 0.0000 3.2487", "O -1.4579 -2.7474 1.0829", "O -3.1083 -2.8586 3.2487", "O -1.6504 0.1112 1.0829", "O -0.7289 -1.2626 3.2487", "O -4.0298 -1.4849 1.0829"], "static_permittivity_in_r2SCAN_xx_yy_zz": [9.3, 9.3, 11.3], "supercells": {"small": {"atoms": 80, "nearest_image_Å": 9.5}, "main": {"atoms": 190, "nearest_image_Å": 12.7, "matrix": [[-2, -3, -1], [0, 2, -1], [3, 0, -1]], "k_point": [0.23, -0.23, -0.25]}, "large": {"atoms": 380, "nearest_image_Å": 16.1}}}, "notes_on_the_results": {"notes_with_values_in_HSE06_unless_they_name_another_method": ["Ge_Al–N_O(+4) has a charge correction of 2.8 eV, so its energy is less sure.", "Ge_Al(-3) has more electrons than such parts usually hold, near the conduction band, so some may be the host's own.", "N_O(+4) has a charge correction of 2.7 eV, so its energy is less sure.", "N_O(+1) has another spin within 0.1 eV, so its spin is undecided.", "N_O(+5) has a state in which atoms of the host have joined or left their sites, which isn't counted, whether the host or a guest holds the further holes. It would lie under the less positive charges for a Fermi level below 0.24 eV."]}, "run_times": ["search of many r²SCAN relaxations, four at a time, in the small cell, 16 runs (80 atoms): 432 to 1,182 s each on 16 vCPUs (AMD EPYC).", "r²SCAN relaxation, in the main cell, 100 runs: 32 to 278 s each on 8 vCPUs (AMD EPYC, Intel Xeon).", "HSE06 band edges, in the primitive cell (10 atoms): 9 s on 32 vCPUs (AMD EPYC).", "r²SCAN band edges, in the primitive cell, 2 runs (10 atoms): 8 to 29 s each on 32 vCPUs (AMD EPYC).", "HSE06 relaxation, in the main cell, 44 runs: 5 to 19 s each on one H100.", "r²SCAN relaxation, in the large cell: 32 s on 32 vCPUs (AMD EPYC).", "r²SCAN relaxation, in the large cell, 8 runs: 5 to 11 s each on one H100.", "PBE0 relaxation, in the main cell, 9 runs: 5 to 9 s each on one H100.", "PBE0 band edges, in the primitive cell (10 atoms): 10 s on 32 vCPUs (AMD EPYC)."]}